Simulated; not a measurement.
{"formula": "Cs2ScW3O12", "space_group": "R-3m", "property": "band gap", "method": {"name": "HSE06, without phonons or spin–orbit coupling", "program": "dft", "known_error": "In our tests HSE06 and r²SCAN disagreed on which magnets are half-metals, as on Co₂MnSi and Co₂FeSi, and we have no test of one spin's gap against measurement."}, "notes": ["HSE06 exaggerates a metal's splitting of the spins, and can make a half-metal of one that really has no such gap, or no moments.", "The calculation keeps the crystal's symmetry, so it could miss a gap that needs orbitals or charges to order, or atoms to pair.", "The remaining notes are on the crystal's structure and ground state.", "Without a U, r²SCAN can turn an insulating oxide or halide with moments into a metal.", "r²SCAN can give a metal moments that are too large, or that the real one lacks, and can choose the wrong order."], "caution": "The crystal's structure or ground state is in some doubt; see the notes after the results.", "values": {"band_gap_eV": 0.0, "gap_of_one_spin_eV": 4.12}, "structure": {"cell": {"a": 7.345, "c": 18.236}, "sites": [["Cs", "6c", 0, 0, 0.373], ["Sc", "3a", 0, 0, 0], ["W", "9d", 0.5, 0, 0.5], ["O", "18h", 0.1228, 0.8772, 0.1833], ["O", "18h", 0.1333, 0.8667, 0.9329]], "relaxed_in": "r²SCAN", "starting_structure": "a calculated one from the Alexandria database"}, "ground_state": {"method": "r²SCAN", "program": "dft", "energy_above_hull_meV_per_atom": 85, "band_gap_eV": 0.0, "band_gap_with_spin_orbit_eV": 0.0, "magnetic_order": "ferromagnetic", "kind_of_order_is_decided_in_this_method": false}, "notes_on_the_results": {"notes": ["It is a half-metal in HSE06: the majority spin has a gap of 4.12 eV, with the Fermi level about 0.5 eV above the gap's lower edge.", "In r²SCAN it is a half-metal too.", "The remaining notes are on the crystal's structure and ground state.", "The magnetic order is undecided, since a rougher run with opposed spins, which are slight within the atomic spheres, ended near or below parallel spins and wasn't followed up.", "The ground state's Fermi level lies about 0.2 eV below a gap of about 2.7 eV, with 1 hole between them for every 18 atoms."]}, "run_times": {"this_property": ["HSE06 single point with band energies (18 atoms, 4×4×4 k-mesh, bands at 5 k-points, spin-polarised): 1.9 min on 16 vCPUs (Intel Xeon).", "PBEsol+U single point (18 atoms, 2×2×2 k-mesh, spin-polarised): 4 s on 4 vCPUs (AMD EPYC).", "HSE06 single point (18 atoms, 4×4×4 k-mesh, spin-polarised): 63 s on 16 vCPUs (Intel Xeon).", "Together these used 47 vCPU-minutes."]}}